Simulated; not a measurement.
{"formula": "Ta13Mo3", "space_group": "Amm2", "property": "orbital make-up of the electronic states", "method": {"name": "r²SCAN, with Löwdin's projections of the states", "program": "our DFT code", "known_error": "In our tests on 61 crystals, our DFT code and VASP agreed within 0.05 eV on a centre and 1 point on a share nine times in ten, but another choice of orbitals often changes a share by 10 to 60% of itself, and typically moves a centre by 0.1 eV, or by 0.3 for an early metal's d and 0.7 for a metal's p."}, "notes": ["Our DFT code projects the states on free atoms' orbitals, made orthogonal by Löwdin's method, and our own script averages over energy, so counts and shares are approximate.", "A shell's centre is the mean energy of the middle 80% of its filled states, over all its element's atoms, and its marks are the means around their 10% and 90% points. Its count includes its share of the bonds, so a formally empty shell has one too.", "Energies are from the Fermi level, and states are counted down to −17 eV. A shell may have gaps between its marks, so its centre is a mean and needn't be a level. Weight in a distant band can pull a mark far out, and the centre too.", "Densities of states are of both spins, and are converged to about 5%, except beside narrow peaks and in dips. Those at the Fermi level are averaged over about 0.1 eV, so beside a steep edge they take in its tail.", "The rest of the states lies in shells that aren't named, such as most elements' outer s, or in no orbital, as between the atoms. Most metals' empty p shells aren't projected on, so their neighbours' counts and shares take in part of that weight.", "These states are calculated without spin–orbit coupling, which would split Ta 5d."], "values": {"filled_shells": {"Ta 5d": {"electrons_per_atom": 4.0, "centre_eV": -1.82, "lower_mark_eV": -3.9, "upper_mark_eV": -0.3}, "Mo 4d": {"electrons_per_atom": 5.3, "centre_eV": -2.0, "lower_mark_eV": -3.9, "upper_mark_eV": -0.5}}, "states_at_the_fermi_level_per_eV_per_atom": 1.09, "mean_states_per_eV_per_atom_in_ranges_from_the_fermi_level": {"−1.5 to 0 eV": 1.36, "−0.3 to 0 eV": 1.29, "0 to 0.3 eV": 0.93, "0 to 1.5 eV": 0.52}, "shares_at_the_fermi_level_percent": {"Ta 5d": 72, "Mo 4d": 13, "the rest": 15}, "states_at_the_fermi_level_per_eV_per_atom_of_its_element": {"Ta 5d": 0.96, "Mo 4d": 0.75}}, "structure": {"cell": {"a": 6.521, "b": 9.2, "c": 9.355}, "sites": [["Ta", "2a", 0, 0, 0], ["Ta", "2a", 0, 0, 0.492], ["Ta", "2b", 0.5, 0, 0.0022], ["Ta", "4c", 0.2529, 0, 0.7456], ["Ta", "4d", 0, 0.2419, 0.2466], ["Ta", "4e", 0.5, 0.2415, 0.2478], ["Ta", "8f", 0.2537, 0.2452, 0.4978], ["Mo", "2b", 0.5, 0, 0.497], ["Mo", "4c", 0.2512, 0, 0.2477]], "relaxed_in": "r²SCAN", "starting_structure": "a calculated one from the Alexandria database"}, "ground_state": {"method": "r²SCAN", "program": "our DFT code", "energy_above_hull_meV_per_atom": 39, "magnetic_order": "none"}, "notes_on_the_results": {"notes": ["Within 1.5 eV of the Fermi level the density of states, per eV and atom and averaged over about 0.1 eV, is highest (1.64) at the lower end of that range. Within 1.5 eV of the Fermi level it is lowest (0.31) at +1.00 eV."]}, "run_times": {"this_property": ["Our DFT code, r²SCAN single point with density of states (16 atoms, 6×6×6 k-mesh, 10×10×10 k-mesh for the density of states): 78 s on 16 vCPUs (AMD EPYC)."]}}